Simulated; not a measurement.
{"material": "amorphous Hf₅₇Al₄₃ oxide", "family": "amorphous high-κ oxides", "design": {"base": "Hf", "second": "Al", "second_percent": 43, "third": null, "third_percent": 0, "fourth": null, "fourth_percent": 0, "nitrogen": 0}, "nominal_atomic_percent": {"Al": 15.44, "Hf": 20.47, "O": 64.09}, "method": "One cell of this glass, which learned potentials quenched from the melt and DFT then relaxed. One cell's values scatter about the glass's. Springs kept the hot anions from pairing. So fast a quench leaves more disorder than a real glass has, and the composition may really crystallise or unmix. VASP then calculated the cells in r²SCAN+rVV10 at one k-point, without spin. A cell counts as relaxed if no force is over 0.15 eV/Å. A learned potential proposes how the ions follow a strain or a field, and directions in which it slides are pinned. That can leave one cell's modulus a fifth too high. The moduli are Voigt's averages, an upper bound. Neighbours are counted within 1.32 times the cation's usual distance to its three nearest anions, and their means are over the cations. The mean bond length averages each kind of bond's median. The formation energy is from the elements' crystals and molecules, whose runs had their own cutoff and k-meshes, with no correction. The electrons' responses are plain r²SCAN's. The spectrum is of independent electrons on a finer mesh, with the empty bands raised by HSE06's shift. Tauc's line is fitted where α is 30,000 to 200,000 per cm, and no gap is given where it ends well below the cells' lowest transitions. The index is at 633 nm, from ε∞ in a finite field, with that spectrum's dispersion.", "check_against_measurements": {"summary": "Against measurements on dense films and bulk glasses of oxides and oxynitrides, this method's mean error, and its root-mean-square error in a change, were: density 1% low and 5% (45 cases); Young's modulus 18% low and 21% (29 cases); index 1% high and 3% (34 cases); dielectric constant κ 3% low and 37% (76 cases); Tauc gap 13% low and 23% (31 cases, and 1 with no value). Over amorphous materials of all sorts, they were 1% high and 2% for 50 bond lengths, and 1% high and 13% for 53 coordination numbers. No formation energy or thermal conductivity was compared.", "properties": {"density": {"bar": "met", "least_change_taken_as_resolved": "12%"}, "Young's modulus": {"bar": "missed, with an error in a change of 21% (23% among films), against a bar of 11% and 64% for predicting no change", "least_change_taken_as_resolved": "26%"}, "refractive index": {"bar": "missed, with an error in a change of 4.1% among films, against a bar of 3.5% and 19% for predicting no change", "least_change_taken_as_resolved": "7%"}, "dielectric constant κ": {"bar": "missed, with an error in a change of 37% (45% among films), against a bar of 15% and 90% for predicting no change", "least_change_taken_as_resolved": "57%"}, "Tauc gap": {"bar": "missed, with an error in a change of 23%, against a bar of 9% and 39% for predicting no change", "least_change_taken_as_resolved": "26%"}, "mean bond length": {"bar": "missed, with an error in a change of 2.7% among films, against a bar of 2% and 22% for predicting no change", "least_change_taken_as_resolved": "4%"}, "mean coordination number": {"bar": "missed, with an error in a change of 13% (15% among films), against a bar of 10% and 69% for predicting no change", "least_change_taken_as_resolved": "17%"}}}, "atoms_in_the_cell": {"Al": 16, "Hf": 21, "O": 66}, "density_g_per_cm3": 7.434, "youngs_modulus_gpa": 146.534, "mean_coordination": 5.784, "mean_bond_length_angstrom": 2.005, "formation_energy_ev_per_atom": -3.528, "bulk_modulus_gpa": 141.301, "shear_modulus_gpa": 55.206, "failures": [], "structure_from_the_learned_potential": {"cubic_cell_side_angstrom": 10.548, "positions_angstrom": {"Al": [[7.845, 9.119, 7.299], [4.384, 2.239, 8.594], [8.336, 0.812, 3.211], [3.197, 2.015, 0.842], [0.346, 3.008, 0.455], [4.641, 5.229, 8.219], [1.368, 2.051, 8.529], [0.133, 9.901, 7.113], [9.207, 0.63, 9.631], [1.742, 8.532, 4.222], [7.774, 3.14, 10.211], [3.623, 7.305, 9.389], [10.074, 2.545, 4.78], [6.202, 1.083, 0.776], [3.768, 6.122, 4.474], [8.001, 9.022, 0.899]], "Hf": [[9.356, 4.27, 7.319], [2.321, 3.765, 3.453], [5.121, 4.779, 0.616], [4.857, 3.191, 5.752], [7.499, 6.547, 9.295], [2.384, 0.795, 5.649], [10.033, 5.58, 4.166], [7.482, 1.524, 6.881], [7.219, 3.674, 2.836], [1.108, 5.632, 8.645], [1.922, 6.253, 1.391], [5.543, 9.621, 9.156], [0.711, 8.876, 10.479], [3.807, 9.206, 1.754], [4.838, 8.568, 5.898], [9.467, 5.595, 0.879], [6.515, 7.401, 2.783], [9.259, 8.741, 4.418], [6.982, 5.894, 5.694], [0.941, 0.461, 2.537], [5.009, 0.643, 3.804]], "O": [[2.787, 10.25, 3.553], [3.34, 4.518, 5.092], [0.926, 4.709, 0.064], [8.184, 6.995, 4.297], [9.649, 0.78, 2.053], [8.686, 4.755, 5.439], [7.361, 8.537, 8.929], [6.351, 2.969, 0.972], [0.713, 3.662, 8.185], [0.137, 1.641, 9.832], [8.92, 0.18, 7.911], [7.791, 1.339, 10.372], [9.529, 5.98, 9.406], [4.372, 8.432, 7.85], [7.994, 9.048, 2.68], [5.042, 7.676, 1.626], [9.238, 3.5, 0.681], [9.363, 9.634, 10.544], [4.365, 0.811, 1.614], [7.736, 5.629, 7.555], [2.37, 7.974, 2.414], [9.382, 8.756, 6.476], [6.706, 1.163, 2.611], [0.384, 7.269, 4.476], [4.214, 10.44, 5.688], [8.733, 2.555, 3.64], [5.829, 2.51, 7.448], [1.342, 9.58, 5.741], [0.617, 3.961, 4.73], [3.769, 3.523, 1.58], [8.629, 5.117, 2.688], [5.419, 6.438, 9.276], [1.787, 7.27, 9.882], [0.093, 5.842, 7.023], [5.348, 9.238, 3.595], [6.279, 4.139, 4.523], [3.069, 5.576, 2.965], [9.269, 2.44, 6.306], [6.182, 1.625, 5.148], [3.149, 7.657, 5.084], [1.88, 10.187, 0.913], [5.296, 5.067, 6.65], [0.684, 9.323, 8.64], [3.605, 2.173, 4.27], [4.686, 3.861, 9.302], [2.794, 2.037, 9.646], [6.767, 7.938, 6.332], [0.059, 7.244, 1.169], [1.557, 2.346, 1.662], [7.864, 7.229, 0.816], [7.27, 4.885, 10.398], [6.13, 5.387, 2.251], [3.344, 2.223, 7.051], [3.568, 6.002, 0.28], [6.473, 10.313, 7.325], [8.557, 0.083, 4.805], [0.926, 1.539, 4.328], [8.206, 3.009, 8.473], [5.434, 6.767, 4.507], [1.03, 0.975, 7.194], [0.656, 4.995, 2.485], [6.438, 9.808, 0.519], [3.931, 8.895, 10.243], [5.201, 1.003, 9.616], [3.062, 5.97, 8.157], [0.284, 9.345, 3.341]]}}, "structure_relaxed_by_dft": {"cubic_cell_side_angstrom": 10.536, "positions_angstrom": {"Al": [[7.862, 9.088, 7.416], [4.332, 2.185, 8.563], [8.516, 1.169, 2.757], [3.159, 2.083, 0.809], [0.131, 2.836, 0.694], [4.52, 5.16, 8.168], [1.306, 2.044, 8.538], [0.173, 9.882, 7.024], [9.155, 0.691, 9.712], [1.781, 8.469, 4.106], [7.696, 3.158, 10.186], [3.569, 7.249, 9.393], [10.008, 2.363, 4.636], [6.1, 1.057, 0.795], [3.725, 6.055, 4.465], [7.899, 8.899, 0.668]], "Hf": [[9.397, 4.111, 7.189], [2.409, 3.518, 3.522], [5.058, 4.792, 0.532], [4.943, 3.067, 5.709], [7.403, 6.499, 9.077], [2.494, 0.729, 5.598], [9.993, 5.585, 4.149], [7.478, 1.489, 7.063], [7.142, 3.923, 2.751], [0.982, 5.625, 8.647], [1.796, 6.176, 1.379], [5.526, 9.575, 9.176], [0.651, 8.866, 10.444], [3.6, 9.375, 1.666], [4.99, 8.417, 6.006], [9.334, 5.673, 0.842], [6.68, 7.415, 2.956], [9.299, 8.85, 4.234], [6.991, 5.78, 5.781], [0.891, 0.45, 2.63], [5.452, 0.237, 3.975]], "O": [[2.7, 10.164, 3.494], [3.443, 4.384, 5.057], [0.854, 4.631, 0.022], [8.104, 7.121, 4.491], [9.869, 1.318, 1.651], [8.645, 4.693, 5.356], [7.462, 8.575, 9.125], [6.282, 2.993, 1.054], [0.74, 3.642, 8.054], [0.077, 1.708, 9.791], [8.823, 0.165, 8.041], [7.701, 1.373, 10.429], [9.45, 6.075, 9.353], [4.309, 8.398, 7.925], [8.097, 8.891, 2.515], [5.197, 8.827, 2.719], [9.063, 3.611, 0.727], [9.351, 9.713, 0.111], [4.316, 0.852, 1.494], [7.709, 5.221, 7.579], [2.401, 7.899, 2.331], [9.232, 9.074, 6.28], [6.801, 0.96, 2.543], [0.301, 7.338, 4.429], [4.212, 10.206, 5.604], [8.694, 2.811, 3.441], [5.833, 2.506, 7.501], [1.247, 9.59, 5.561], [0.535, 3.913, 4.601], [3.729, 3.58, 1.596], [8.366, 5.504, 2.702], [5.32, 6.359, 9.238], [1.762, 7.244, 9.881], [10.536, 5.793, 6.953], [6.495, 9.281, 4.782], [6.248, 4.126, 4.474], [2.722, 5.506, 3.104], [9.187, 2.295, 6.181], [6.389, 1.529, 5.228], [3.174, 7.635, 5.049], [1.78, 10.248, 0.876], [5.255, 4.982, 6.647], [0.533, 9.161, 8.549], [3.815, 1.996, 4.263], [4.547, 3.815, 9.28], [2.764, 1.985, 9.591], [6.833, 7.557, 6.921], [10.535, 7.279, 1.065], [1.609, 2.349, 1.711], [7.681, 7.144, 0.701], [7.122, 4.858, 10.267], [5.882, 5.613, 2.198], [3.431, 2.093, 6.966], [3.587, 6.114, 0.421], [6.427, 10.182, 7.358], [9.424, 0.471, 4.102], [1.177, 1.69, 4.285], [8.301, 2.879, 8.498], [5.439, 6.731, 4.616], [1.098, 0.912, 7.189], [0.28, 5.085, 2.346], [6.377, 9.788, 0.502], [4.004, 8.735, 10.344], [5.178, 0.966, 9.563], [2.965, 5.921, 8.176], [0.301, 9.182, 2.971]]}}, "run_times": ["melt and quench on the learned potential PET-MAD-S 1.6 (with VASP's single points, to correct its pressure), 4 runs (103 atoms): 2,897 to 6,478 s each on 4 vCPUs (AMD EPYC, Intel Xeon).", "r²SCAN+rVV10 relaxation in VASP, 6 runs (103 atoms): 232 to 1,431 s each on 16 vCPUs (AMD EPYC, Intel Xeon).", "r²SCAN response to a field in VASP, 4 runs (103 atoms): 755 to 1,940 s each on 16 vCPUs (AMD EPYC, Intel Xeon).", "r²SCAN+rVV10 force constants in VASP, 4 runs (103 atoms): 427 to 759 s each on 16 vCPUs (AMD EPYC, Intel Xeon).", "r²SCAN+rVV10 elastic constants in VASP, 6 runs (103 atoms): 656 to 1,142 s each on 16 vCPUs (AMD EPYC, Intel Xeon).", "HSE06 levels in VASP, 4 runs (103 atoms): 126 to 243 s each on 16 vCPUs (AMD EPYC, Intel Xeon).", "r²SCAN optical spectrum in VASP, 4 runs (103 atoms): 424 to 950 s each on 16 vCPUs (AMD EPYC, Intel Xeon).", "melt and quench on the learned potential PET-MAD-S 1.6, 2 runs (103 atoms): 4,311 to 4,903 s each on 4 vCPUs (Intel Xeon)."]}